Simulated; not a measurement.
{"formula": "Ni9CuAl2", "space_group": "P4/mmm", "property": "orbital make-up of the electronic states", "method": {"name": "r²SCAN, with Löwdin's projections of the states", "program": "our DFT code", "known_error": "In our tests on 61 crystals, our DFT code and VASP agreed within 0.05 eV on a centre and 1 point on a share nine times in ten, but another choice of orbitals often changes a share by 10 to 60% of itself, and typically moves a centre by 0.1 eV, or by 0.3 for an early metal's d and 0.7 for a metal's p."}, "notes": ["Our DFT code projects the states on free atoms' orbitals, made orthogonal by Löwdin's method, and our own script averages over energy, so counts and shares are approximate.", "A shell's centre is the mean energy of the middle 80% of its filled states, over all its element's atoms, and its marks are the means around their 10% and 90% points. Its count includes its share of the bonds, so a formally empty shell has one too.", "Energies are from the Fermi level, and states are counted down to −12 eV, or −17 for Al 3p. A shell may have gaps between its marks, so its centre is a mean and needn't be a level. Weight in a distant band can pull a mark far out, and the centre too.", "Densities of states are of both spins, and are converged to about 5%, except beside narrow peaks and in dips. Those at the Fermi level are averaged over about 0.1 eV, so beside a steep edge they take in its tail.", "The rest of the states lies in shells that aren't named, such as most elements' outer s, or in no orbital, as between the atoms. Most metals' empty p shells aren't projected on, so their neighbours' counts and shares take in part of that weight.", "The remaining notes are on the crystal's structure and ground state.", "r²SCAN can give a metal moments that are too large, or that the real one lacks, and can choose the wrong order."], "values": {"filled_shells": {"Ni 3d": {"electrons_per_atom": 8.9, "centre_eV": -2.06, "lower_mark_eV": -4.0, "upper_mark_eV": -0.7}, "Cu 3d": {"electrons_per_atom": 9.7, "centre_eV": -3.09, "lower_mark_eV": -4.5, "upper_mark_eV": -1.2}, "Al 3p": {"electrons_per_atom": 2.5, "centre_eV": -4.37, "lower_mark_eV": -7.4, "upper_mark_eV": -1.7}}, "states_at_the_fermi_level_per_eV_per_atom": 0.67, "mean_states_per_eV_per_atom_in_ranges_from_the_fermi_level": {"−1.5 to 0 eV": 1.86, "−0.3 to 0 eV": 0.67, "0 to 0.3 eV": 0.76, "0 to 1.5 eV": 0.45}, "shares_at_the_fermi_level_percent": {"Ni 3d": 77, "Cu 3d": 4, "Al 3p": 4, "the rest": 15}, "states_at_the_fermi_level_per_eV_per_atom_of_its_element": {"Ni 3d": 0.69, "Cu 3d": 0.34, "Al 3p": 0.15}}, "structure": {"cell": {"a": 3.518, "c": 10.555}, "sites": [["Ni", "1a", 0, 0, 0], ["Ni", "2e", 0, 0.5, 0.5], ["Ni", "2g", 0, 0, 0.3328], ["Ni", "4i", 0, 0.5, 0.165], ["Cu", "1c", 0.5, 0.5, 0], ["Al", "2h", 0.5, 0.5, 0.3318]], "relaxed_in": "r²SCAN", "starting_structure": "a calculated one from the Alexandria database"}, "ground_state": {"method": "r²SCAN", "program": "our DFT code", "energy_above_hull_meV_per_atom": 26, "magnetic_order": "ferromagnetic"}, "notes_on_the_results": {"notes": ["Within 1.5 eV of the Fermi level the density of states, per eV and atom and averaged over about 0.1 eV, is highest (2.76) at −1.20 eV. Within 1.5 eV of the Fermi level it is lowest (0.27) at +1.20 eV."]}, "run_times": {"this_property": ["Our DFT code, r²SCAN single point with density of states (12 atoms, 400 k-points, 2,527-point k-mesh for the density of states, spin-polarised): 60 s on 16 vCPUs (AMD EPYC)."]}}